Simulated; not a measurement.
{"formula": "CaCeO2Te", "space_group": "I4mm", "property": "band gap", "method": {"name": "HSE06, without phonons or spin–orbit coupling, but for the values that name the coupling", "program": "dft", "known_error": "In our three tests on gaps that end in an empty f level, HSE06 without spin–orbit coupling lay 0 to 1.1 eV above the measured optical gap."}, "notes": ["HSE06's band edges were sought on its k-mesh, at points where the ground state's bands lie at or near their edges, and where its own levels pointed to a narrower gap. So a place that symmetry doesn't fix is usually taken from those bands, and is only rough.", "The change that spin–orbit coupling makes to the gap is from HSE06 made self-consistent with it.", "Coordinates of k are in the reciprocal axes of the conventional cell."], "values": {"band_gap_eV": 1.09, "gap_type": "indirect", "valence_top_at": "near k = (0.29, 0, 0)", "conduction_bottom_at": "zone-boundary point k = (0, 0, 1)", "least_direct_gap_eV": 1.14, "least_direct_gap_at": "Γ", "band_gap_with_spin_orbit_eV": 0.78, "gap_type_with_spin_orbit": "direct, or nearly so", "least_direct_gap_with_spin_orbit_eV": 0.78}, "structure": {"cell": {"a": 3.974, "c": 12.633}, "sites": [["Ca", "2a", 0, 0, 0], ["Ce", "2a", 0, 0, 0.3263], ["O", "4b", 0, 0.5, 0.4049], ["Te", "2a", 0, 0, 0.6653]], "relaxed_in": "r²SCAN", "starting_structure": "a calculated one from the Alexandria database"}, "ground_state": {"method": "r²SCAN", "program": "dft", "energy_above_hull_meV_per_atom": 24, "band_gap_eV": 0.58, "band_gap_with_spin_orbit_eV": 0.3, "magnetic_order": "none"}, "run_times": {"this_property": ["HSE06 single point with band energies, 2 runs (5 atoms): 33 s (75 k-points, bands at 3 k-points) and 73 s (147 k-points, bands at 9 k-points) on 16 vCPUs (Intel Xeon).", "HSE06+SOC single point with band energies (5 atoms, 75 k-points, bands at 3 k-points): 2.4 min on 16 vCPUs (Intel Xeon).", "Together these used 67 vCPU-minutes."]}}